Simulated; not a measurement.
{"formula": "Rb2AgLuF6", "space_group": "I4/m", "property": "effective masses", "method": {"name": "r²SCAN without spin–orbit coupling or phonons, as the bare bands' conductivity masses, averaged over each edge's carriers at 300 K", "program": "The DFT code and BoltzTraP2 26.3.1", "known_error": "We have no test on bands as narrow as its holes', whose masses depend strongly on the functional, and whose real carriers often hop as small polarons, while in our tests the electrons' masses of 12 semiconductors were 8% off HSE06's."}, "notes": ["A carrier's mass is the harmonic mean over directions.", "The distance to the next band is the least at one k-point, among the states within 0.1 eV of the edge.", "Spin–orbit coupling on its heavy atoms can change the masses markedly.", "r²SCAN puts lutetium's filled 4f level too high, so it may form the valence top here or mix into it, where a real crystal's doesn't.", "Coordinates of k are in the reciprocal axes of the conventional cell.", "The remaining notes are on the crystal's structure and ground state.", "r²SCAN puts Cu's and Ag's filled d levels too high, so such a compound's gap is typically 1 to 2 eV too narrow, and can close."], "values": {"electron_mass_mₑ": 0.55, "electron_masses_by_direction_mₑ": {"in the ab plane": 0.54, "along c": 0.56}, "electron_density_of_states_mass_mₑ": 0.54, "effective_density_of_conduction_states_at_300_K_per_cm3": 1e+19, "conduction_bottom_at": "Γ", "distance_to_the_next_conduction_band_eV": 3.24, "hole_mass_mₑ": 4.4, "hole_masses_by_direction_mₑ": {"in the ab plane": 3.1, "along c": 25}, "hole_density_of_states_mass_mₑ": 14, "effective_density_of_valence_states_at_300_K_per_cm3": 1.2e+21, "valence_top_at": "zone-boundary point k = (0.5, 0, 0.5)", "distance_to_the_next_valence_band_eV": 0.01}, "structure": {"cell": {"a": 6.278, "c": 9.173}, "sites": [["Rb", "4d", 0, 0.5, 0.25], ["Ag", "2a", 0, 0, 0], ["Lu", "2b", 0, 0, 0.5], ["F", "4e", 0, 0, 0.2682], ["F", "8h", 0.2121, 0.3226, 0]], "relaxed_in": "r²SCAN", "starting_structure": "a calculated one, made by putting other elements into a structure from the Materials Project or the Crystallography Open Database and relaxing it with the learned potential PET-OMat"}, "ground_state": {"method": "r²SCAN", "program": "dft", "energy_above_hull_meV_per_atom": 24, "magnetic_order": "none"}, "run_times": {"this_property": ["r²SCAN single point with band energies, 2 runs (10 atoms, 4×4×4 k-mesh): 9 s (bands at 1 k-point) and 11 s (bands at 48 k-points) on 4 vCPUs (Intel Xeon).", "r²SCAN single point with band energies, 4 runs (10 atoms, 4×4×4 k-mesh): from 9 s (bands at 169 k-points) to 17 s (bands at 320 k-points) on 16 vCPUs, summing to 45 s.", "BoltzTraP2, band interpolation and Boltzmann transport (10 atoms, 3 bands, 462 irreducible k-points): 4 s on 4 vCPUs (Intel Xeon).", "Together these used 14 vCPU-minutes."]}}